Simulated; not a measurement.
{"formula": "Sn2Nb2O7", "space_group": "C2/m", "property": "elastic stiffness", "method": {"name": "r²SCAN, from the stresses under small strains with the atoms relaxed, at 0 K", "program": "dft", "known_error": "In our tests of r²SCAN on semiconductors and insulators without moments, the bulk modulus was typically 6% from the measured one (167 crystals), and the shear modulus 4%, mostly too high (57)."}, "notes": ["The values leave out spin–orbit coupling.", "The remaining notes are on the crystal's structure and ground state.", "The gap in r²SCAN is typically 20 to 30% too narrow, by our tests."], "caution": "Some of these results are doubtful; see the notes after them.", "values": {"bulk_modulus_GPa": null, "shear_modulus_GPa": null, "young_modulus_GPa": null, "poisson_ratio": null, "elastically_stable": null, "elastic_constants_GPa": null, "density_g_per_cm3": 5.66}, "structure": {"cell": {"a": 8.043, "b": 7.209, "c": 5.433, "beta": 93.94}, "sites": [["Sn", "4g", 0, 0.2641, 0], ["Nb", "4i", 0.2417, 0, 0.5007], ["O", "2c", 0, 0, 0.5], ["O", "4i", 0.3871, 0, 0.7972], ["O", "8j", 0.1977, 0.3111, 0.7021]], "relaxed_in": "r²SCAN", "starting_structure": "a calculated one from the Alexandria database"}, "ground_state": {"method": "r²SCAN", "program": "dft", "energy_above_hull_meV_per_atom": 100, "magnetic_order": "none"}, "notes_on_the_results": {"notes": ["A strain of about 1% moves atoms by up to 0.17 Å, too far for the stresses to be taken as linear in it, so there are no reliable elastic constants. The crystal is very soft along that motion, or unstable. Atoms of the site O3, counting that element's sites in the structure's order, move furthest, one of them roughly along [1−10], under the strain ε₂ = +1%, ε₄ = −1.5% (x along a and y in the plane of a and b).", "A linear fit to the stresses all the same gives, in GPa, C₁₁ = 190, C₁₂ = 44.5, C₁₃ = 88.5, C₂₂ = 1.7, C₂₃ = 48.6, C₃₃ = 148, C₄₄ = 4.5, C₅₅ = 60.3, C₆₆ = 43.3, C₁₅ = −5.6, C₂₅ = 22.8, C₃₅ = −4.5, C₄₆ = 20.1 (atoms relaxed under strains of about 1%, x along a and y in the plane of a and b). By those the crystal would be mechanically unstable. These numbers may be far off, and don't count as results."]}, "run_times": {"this_property": ["r²SCAN relaxation in a fixed cell for the elastic constants, 8 runs (11 atoms, 120 k-points): from 12 s (6 steps) to 19 s (8 steps) on 16 vCPUs (AMD EPYC), summing to 1.9 min."]}}